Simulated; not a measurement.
{"formula": "GaGeTe3", "space_group": "Cmc2_1", "property": "Bader charges", "method": {"name": "r²SCAN+rVV10, with Bader's analysis of the density", "program": "our DFT code", "known_error": "In our tests on over 100 crystals, our DFT code's and VASP's mean charges of an element differed by 0.01 e in the median, and by about 0.3 e at most, in perchlorates, where our DFT code's match a calculation with all the electrons."}, "notes": ["Sites are numbered by element in the order of the structure's list, and are given only where an element's atoms differ by 0.05 e or more.", "A Bader charge is not an oxidation state: in a salt it's usually smaller, and in an alloy it also counts how the atoms share the space.", "Our own script averages the atoms' charges, and gives any maximum of the density on a bond between two like atoms of a non-metal or metalloid to those atoms.", "Electrons between the atoms, as in an electride, count as an atom's unless the density has a maximum there.", "The values leave out spin–orbit coupling."], "structure": {"cell": {"a": 4.066, "b": 21.226, "c": 6.875}, "sites": [["Ga", "4a", 0, 0.123, 0], ["Ge", "4a", 0, 0.3356, 0.0663], ["Te", "4a", 0, 0.0975, 0.3694], ["Te", "4a", 0, 0.2297, 0.8081], ["Te", "4a", 0, 0.4383, 0.3393]], "relaxed_in": "r²SCAN+rVV10", "starting_structure": "a calculated one from the Alexandria database"}, "values": {"mean_charges_e": {"Ga": 0.66, "Ge": 0.47, "Te": -0.38}, "charges_of_unlike_sites_e": {"Te1": -0.35, "Te2": -0.38, "Te3": -0.4}, "mean_basin_volumes_Å3": {"Ga": 17.9, "Ge": 18.4, "Te": 37.3}}, "ground_state": {"method": "r²SCAN+rVV10", "program": "our DFT code", "energy_above_hull_meV_per_atom": 72, "magnetic_order": "none"}, "run_times": {"this_property": ["Our DFT code, r²SCAN+rVV10 single point with Bader charges (10 atoms, 336 k-points): 23 s on 16 vCPUs (AMD EPYC)."]}}